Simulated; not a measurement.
{"formula": "Sr2SnS3F2", "space_group": "Pnma", "property": "relaxed structure and ground state", "method": {"name": "revPBE", "program": "dft", "in_general": "The crystal is relaxed with density functional theory in a plane-wave PAW code, using revPBE, a GGA functional, with spin. DFT starts from a learned potential's guess (PET-MAD or PET-OMat) where that lies near the starting structure, and from the starting structure too where the guess goes far. A few collinear magnetic orders are tried wherever a moment survives, and the relaxation keeps the starting symmetry unless such an order lowers it. All this is at 0 K, for perfectly ordered crystals, without zero-point energy, spin–orbit coupling, a Hubbard U or long-range dispersion forces."}, "values": {"volume_Å3_per_atom": 22.57, "density_g_per_cm3": 3.94, "formation_energy_eV_per_atom": -2.085, "band_gap_eV": 2.13, "least_direct_gap_eV": 2.13, "magnetic_order": "none"}, "structure": {"cell": {"a": 6.09, "b": 19.303, "c": 6.142}, "sites": [["Sr", "8d", 0.247, 0.0734, -0.0018], ["Sn", "4c", 0.3404, 0.25, 0.576], ["S", "4c", 0.2458, 0.25, -0.0295], ["S", "8d", 0.2558, 0.6339, -0.0154], ["F", "8d", 0.0012, 0.5, 0.2521]], "relaxed_in": "revPBE", "starting_structure": "a measured one from the Crystallography Open Database", "before_relaxation": {"space_group": "Pnma", "cell": {"a": 5.936, "b": 18.842, "c": 5.949}, "sites": [["Sr", "8d", 0.247, 0.0736, 0.002], ["Sn", "4c", 0.335, 0.25, 0.553], ["S", "4c", 0.245, 0.25, 0.001], ["S", "8d", 0.246, 0.6338, 0.006], ["F", "8d", 0.027, 0.503, 0.232]]}}, "measured": ["Measured at an unlisted temperature: a = 5.936 Å, b = 18.842 Å and c = 5.949 Å (Inorganic Chemistry 45, 917, 2006; COD 4343867). The relaxed volume is 8.5% larger. In the measured cell, the relaxed fractional coordinates put every atom within 0.21 Å of its measured place."], "notes_on_the_results": {"notes": ["Relaxed Sr₂SnS₃F₂: space group Pnma, 32 atoms in the primitive cell, 22.57 Å³ per atom, 3.94 g/cm³", "Neighbours: Sr has 4 F (3 at 2.58 and 1 at 2.60 Å) and 5 S at 3.21 to 3.41 Å [1 more S at 4.00 Å]. Sn has 4 S (2 at 2.38 and 2 at 2.49 Å) [SnS₄, with angles of 100, 103, 110 and 140°]. S1 has 2 Sn at 2.49 Å (97° apart) and 2 Sr at 3.41 Å. S2 has 1 Sn at 2.38 Å and 4 Sr at 3.21 to 3.36 Å. F has 4 Sr (3 at 2.58 and 1 at 2.60 Å). The shortest Sn–Sn distance is 3.72 Å.", "DFT ends in this structure both from the starting structure and from a learned potential's guess.", "Formation energy: −2.085 eV per atom, from fcc Sr (space group Fm-3m, ferromagnetic in revPBE, unlike the real metal), grey Sn (space group Fd-3m), orthorhombic S₈ (space group Fddd) and F₂ molecules.", "Magnetism: no moments survive from a start with parallel spins.", "Band gap (revPBE): 2.13 eV, direct, at Γ."]}, "run_times": {"this_calculation": ["The learned potential PET-MAD, first guess at the structure, which DFT may not use (32 atoms): 13 s on 4 vCPUs (Intel Xeon).", "revPBE single point, 3 runs (32 atoms): from 24 s (50 k-points) to 25 s (16 k-points, spin-polarised) on 4 vCPUs (AMD EPYC), summing to 74 s.", "revPBE relaxation (32 atoms, 16 k-points, 8 steps): 10 s on 16 vCPUs (AMD EPYC).", "revPBE relaxation (32 atoms, 12 k-points, 6 steps): 20 s on 4 vCPUs (AMD EPYC).", "revPBE single point with band energies (32 atoms, 12 k-points, bands at 48 k-points): 15 s on 16 vCPUs (AMD EPYC).", "revPBE single point with band energies (32 atoms, 12 k-points, bands at 4 k-points): 15 s on 4 vCPUs (AMD EPYC).", "Together these used 15 vCPU-minutes."]}}